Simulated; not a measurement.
{"formula": "ScPO4", "space_group": "I4_1/amd", "property": "relaxed structure and ground state", "method": {"name": "PBEsol", "program": "dft", "in_general": "The crystal is relaxed with density functional theory in a plane-wave PAW code, using PBEsol, a GGA functional, with spin. DFT starts from a learned potential's guess (PET-MAD or PET-OMat) where that lies near the starting structure, and from the starting structure too where the guess goes far. A few collinear magnetic orders are tried wherever a moment survives, and the relaxation keeps the starting symmetry unless such an order lowers it. All this is at 0 K, for perfectly ordered crystals, without zero-point energy, spin–orbit coupling, a Hubbard U or long-range dispersion forces."}, "structure": {"origin_choice": 2, "cell": {"a": 6.586, "c": 5.777}, "sites": [["Sc", "4a", 0, 0.75, 0.125], ["P", "4b", 0, 0.25, 0.375], ["O", "16h", 0, 0.0692, 0.2046]], "relaxed_in": "PBEsol", "starting_structure": "a measured one from the Crystallography Open Database", "before_relaxation": {"space_group": "I4_1/amd", "origin_choice": 2, "cell": {"a": 6.589, "c": 5.806}, "sites": [["Sc", "4a", 0, 0.75, 0.125], ["P", "4b", 0, 0.25, 0.375], ["O", "16h", 0, 0.07, 0.2067]]}}, "values": {"volume_Å3_per_atom": 10.44, "density_g_per_cm3": 3.71, "formation_energy_eV_per_atom": -2.996, "band_gap_eV": 4.71, "least_direct_gap_eV": 4.97, "magnetic_order": "none"}, "measured": ["Measured at an unlisted temperature: a = 6.589 Å and c = 5.806 Å (Bernhard et al., American Mineralogist 83, 625, 1998; COD 9001949). The relaxed volume is 0.6% smaller. In the measured cell, the relaxed fractional coordinates put every atom within 0.02 Å of its measured place."], "notes_on_the_results": {"notes": ["Relaxed ScPO₄: space group I4_1/amd, 12 atoms in the primitive cell, 10.44 Å³ per atom, 3.71 g/cm³", "Neighbours: Sc has 8 O (4 at 2.15 and 4 at 2.25 Å) [distorted ScO₈ triangular dodecahedron]. P has 4 O at 1.54 Å. O has 1 P at 1.54 Å and 2 Sc at 2.15 and 2.25 Å. The shortest Sc–Sc distance is 3.60 Å.", "Formation energy: −2.996 eV per atom, from hcp Sc (space group P6_3/mmc), black P (space group Cmce; measured enthalpies usually start from red P or else from white P, which lies higher) and O₂ molecules.", "Magnetism: no moments survive from a start with parallel spins.", "Band gap (PBEsol): 4.71 eV, indirect, from Γ to a point near k = (0.44, 0.44, 0). The least direct gap is 4.97 eV, at Γ. Here k is in the reciprocal axes of the conventional cell."]}, "run_times": {"this_calculation": ["PBEsol single point, 2 runs (12 atoms): 4 s (72 k-points, spin-polarised) and 5 s (7×7×7 k-mesh) on 4 vCPUs (Intel Xeon).", "PBEsol relaxation (12 atoms, 72 k-points, 6 steps): 6 s on 4 vCPUs (Intel Xeon).", "PBEsol single point with band energies, 3 runs (12 atoms, 72 k-points): from 3 s (bands at 27 k-points) to 5 s (bands at 60 k-points) on 4 vCPUs (Intel Xeon), summing to 12 s.", "Together these used 1.8 vCPU-minutes."]}}